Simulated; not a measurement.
{"formula": "CaMnO3", "space_group": "R-3", "property": "effective masses", "method": {"name": "r²SCAN+U without spin–orbit coupling or phonons, as the bare bands' conductivity masses, averaged over each edge's carriers at 300 K", "program": "The DFT code and BoltzTraP2 26.3.1"}, "notes": ["A carrier's mass is the harmonic mean over directions.", "The distance to the next band is the least at one k-point, among the states within 0.1 eV of the edge.", "The moments are held in their order, which a real crystal may have lost at 300 K. Another order, even of nearly the same energy, can halve or double a heavy mass.", "These masses can depend strongly on the U, and with the same U two codes differed by a quarter in one of our tests. Real carriers in such a crystal may hop as small polarons, which are left out.", "Coordinates of k are in the reciprocal axes of the conventional cell.", "The remaining notes are on the crystal's structure and ground state.", "In our tests on oxides, the gap in r²SCAN with a U missed measured ones by 0.5 eV on average, and was about as often too wide as too narrow.", "r²SCAN+U can choose the wrong magnetic order, or give one to a crystal that really has none."], "caution": "Some of these results are doubtful; see the notes after them.", "values": {"electron_mass_mₑ": 5.4, "electron_masses_by_direction_mₑ": {"in the ab plane": 3.8, "along c": 46}, "electron_density_of_states_mass_mₑ": 15, "effective_density_of_conduction_states_at_300_K_per_cm3": 1.5e+21, "conduction_bottom_at": "near k = (0.64, −0.35, 0.53)", "distance_to_the_next_conduction_band_of_its_spin_eV": 0.08, "hole_mass_mₑ": 5.4, "hole_masses_by_direction_mₑ": {"in the ab plane": 4.8, "along c": 7.0}, "hole_density_of_states_mass_mₑ": 11, "effective_density_of_valence_states_at_300_K_per_cm3": 9.7e+20, "valence_top_at": "zone-boundary point k = (0.5, 0, 0.5)", "distance_to_the_next_valence_band_of_its_spin_eV": 0.23}, "structure": {"cell": {"a": 5.159, "c": 15.006}, "sites": [["Ca", "6c", 0, 0, 0.1341], ["Mn", "6c", 0, 0, 0.3381], ["O", "18f", 0.0115, 0.3972, 0.9286]], "relaxed_in": "r²SCAN+U (U = 1.7 eV on Mn)", "starting_structure": "a calculated one from the Open Quantum Materials Database"}, "ground_state": {"method": "r²SCAN+U", "program": "dft", "energy_above_hull_meV_per_atom": 52, "magnetic_order": "antiferromagnetic"}, "notes_on_the_results": {"notes": ["The remaining notes are on the crystal's structure and ground state.", "Another structure of this formula, one from the Materials Project in space group Pnma, lies 40 meV per atom below the crystal."], "on_the_method": {"known_error": "We have no test on magnets or on bands as narrow as its electrons' and holes', whose masses depend strongly on the functional and the U, and whose real carriers often hop as small polarons."}}, "run_times": {"this_property": ["r²SCAN+U single point with band energies, 5 runs (10 atoms, 7×7×7 k-mesh, spin-polarised): from 16 s (bands at 320 k-points) to 39 s (bands at 291 k-points) on 16 vCPUs, summing to 2.4 min.", "r²SCAN+U single point with band energies (10 atoms, 7×7×7 k-mesh, bands at 1 k-point, spin-polarised): 29 s on 4 vCPUs (Intel Xeon).", "BoltzTraP2, band interpolation and Boltzmann transport (10 atoms, 10 bands, 433 irreducible k-points): 9 s on 4 vCPUs (AMD EPYC).", "Together these used 40 vCPU-minutes."]}}